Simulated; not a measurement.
{"reaction": "Ta(NEt)(NH2)3 → Ta(NEt)(NH2)2 + NH2", "what": "Loss of NH2 from triamido(ethylimido)tantalum as a radical, in the gas", "ligands": {"NEt": "ethylimido", "NH2": "amido"}, "about": "Each species is calculated as one uncharged molecule in vacuum, in its lowest form found, whatever its form in a real solid, liquid or vapour. Molecules are chosen to fill series, and some have never been made.", "series": ["Loss of X from Ta(NEt)X3 as a radical, in the gas", "Loss of NH2 from Ta(NH2)3Z (Z doubly bound) as a radical, in the gas"], "method": {"program": "The DFT code, in Gaussian basis sets, with all electrons and scalar relativity (X2C).", "structures": "Shapes, conformers and spins were searched with the learned potential OrbMol-v2. The lowest few of each spin were then relaxed in PBE0-D3(BJ), which also gave the harmonic vibrations. That used x2c-TZVPPall on C and H, and the energies' basis on other atoms.", "energies": "Single points on those structures, each with a search for lower electronic states, in x2c-TZVPPall (quadruple zeta from K on) with added diffuse functions, and with no counterpoise correction. Open shells are unrestricted, and so is a singlet where that lowers it. Each species has the spin that is lowest in ωB97M-V, which is the main method. ωB97M(2) is a double hybrid. Its second-order term can fail badly for a partly filled d shell, above all in the first row.", "CCSD(T)": "On restricted Hartree–Fock orbitals, in x2c-TZVPPall, plus MP2's change on going to x2c-QZVPPall with added diffuse functions. Hf to Hg instead have cc-pwCVTZ-PP and cc-pwCVQZ-PP, with core potentials. The valence is correlated, with any shells just under it, and the rest is frozen. It isn't extrapolated to a complete basis.", "thermal_terms": "An ideal gas at 1 bar, of rigid rotors with PBE0-D3(BJ)'s unscaled harmonic vibrations. The entropy of modes under about 100 cm⁻¹ is damped by Grimme's formula. Only one conformer counts, so entropies and free energies of floppy molecules are rough. All the methods share these terms, and the spin–orbit shift.", "charges_and_bond_orders": "Intrinsic charges and spin populations come from the DFT code's own form of intrinsic atomic orbitals, and bond orders are Wiberg–Mayer indices in similar orbitals.", "spin_orbit_coupling": "Its shift is that of self-consistent two-component PBE0, in a triple-zeta basis with spin–orbit core potentials on heavy atoms. A light degenerate radical has its first-order lowering instead, and a free F, Cl or Br atom has its hydride's shift plus that lowering (an atom's from the DFT code's built-in PBE atom)."}, "check_against_measurements": "This reaction counts as unchecked, as the check had too few cases like it. On 30 measured transition metals' bond enthalpies (nearly all to F, Cl or methyl, and none of them to Zr or Hf), ωB97M-V is off by a mean of 18 kJ/mol (4.8%), and passes the marks that were set beforehand.", "check_of_the_search": "Of 139 random reactions that were searched again, with 2.5 times the effort and other random starts, 0 of 263 species and 2 of 32 saddles came out over 4 kJ/mol lower. The largest fall in a barrier was 41 kJ/mol (13%). The reaction enthalpies moved by a mean of 0.1 kJ/mol (0.04%). That leaves out 1 whose repeat hadn't ended.", "products_less_reactants": {"enthalpy_at_298_K_kJ_per_mol": {"ωB97M-V": 426.0, "PBE0-D3(BJ)": 416.6, "r²SCAN-D4": 410.2, "ωB97M(2)": 430.0, "CCSD(T)": 422.9}, "agreement": "The 5 values agree on its sign. They span 20 kJ/mol, or 5% of ωB97M-V's.", "its_parts_kJ_per_mol": {"ωB97M-V electronic energy": 438.6, "spin–orbit shift": -0.3, "PBE0-D3(BJ) zero-point energy": -16.6, "heating to 298 K": 4.2}, "PBE0-D3(BJ)_entropy_at_298_K_J_per_mol_K": 159, "ωB97M-V_Gibbs_energy_at_1_bar_kJ_per_mol": {"298 K": 379, "500 K": 347, "700 K": 317}, "D3(BJ)_dispersion's_part_of_PBE0's_value_kJ_per_mol": 7.5}, "the_broken_bond_in_PBE0-D3(BJ)": {"ligand": "NH2", "distances_Å": {"Ta–N": 1.991}, "bond_order": 0.99, "relaxed_force_constant_N_per_m": 342, "ligand's_intrinsic_charge_e": -0.35, "ligand's_Bader_charge_e": -0.58, "electronic_energy_to_part_the_unrelaxed_fragments_kJ_per_mol": 457, "their_relaxation_afterwards_kJ_per_mol": {"the rest": -25, "the ligand": -3}}, "ceilings_on_the_rate": {"method": "A rough ceiling, as no path was searched: the equilibrium constant, times the rate at which the two products would rejoin if every collision of hard spheres 5 Å across did so, and at most kT/h. A barrier to rejoining, a change of spin or the need to line up makes the real rate lower, perhaps by powers of ten. It's the forward rate alone, in the high-pressure limit, so a small molecule at a reactor's pressure can be far slower, and a surface far faster. The rates aren't checked against measurements, and an error of 10 kJ/mol changes one 8-fold at 300 °C. The methods share their entropies, whose error can be tenfold too, and isn't in the spread.", "200 °C": {"log10_of_the_rate_per_s": {"ωB97M-V": -28.8, "PBE0-D3(BJ)": -27.7, "r²SCAN-D4": -27.0, "ωB97M(2)": -29.2, "CCSD(T)": -28.4}, "spread_across_methods_in_powers_of_ten": 2.2, "in_ωB97M-V": {"set_by": "the products' parting", "ΔH_kJ_per_mol": 425, "log10_of_the_prefactor_of_exp(−ΔH/RT)_per_s": 18.1}}, "300 °C": {"log10_of_the_rate_per_s": {"ωB97M-V": -20.7, "PBE0-D3(BJ)": -19.8, "r²SCAN-D4": -19.2, "ωB97M(2)": -21.0, "CCSD(T)": -20.4}, "spread_across_methods_in_powers_of_ten": 1.8, "in_ωB97M-V": {"set_by": "the products' parting", "ΔH_kJ_per_mol": 423, "log10_of_the_prefactor_of_exp(−ΔH/RT)_per_s": 17.9}}, "400 °C": {"log10_of_the_rate_per_s": {"ωB97M-V": -15.0, "PBE0-D3(BJ)": -14.3, "r²SCAN-D4": -13.8, "ωB97M(2)": -15.3, "CCSD(T)": -14.8}, "spread_across_methods_in_powers_of_ten": 1.5, "in_ωB97M-V": {"set_by": "the products' parting", "ΔH_kJ_per_mol": 422, "log10_of_the_prefactor_of_exp(−ΔH/RT)_per_s": 17.8}}}, "species": [{"species": "Ta(NEt)(NH2)3", "name": "triamido(ethylimido)tantalum", "formula": "C2H11N4Ta", "spin": "singlet", "starts_relaxed": {"by the learned potential": 40, "by DFT, until clearly higher": 3}, "in_PBE0-D3(BJ)": {"bonds_to_the_centre": [{"ligand": "NEt", "count": 1, "distances_Å": {"Ta–N": 1.762}, "bond_order": 2.06, "relaxed_force_constant_N_per_m": 745, "ligand's_intrinsic_charge_e": -0.42}, {"ligand": "NH2", "count": 3, "distances_Å": {"Ta–N": 1.991}, "bond_order": 0.99, "relaxed_force_constant_N_per_m": 342, "ligand's_intrinsic_charge_e": -0.35}], "angles_degrees": {"N–Ta–N": [108, 111]}, "centre's_charge_e": {"intrinsic": 1.47, "Bader": 2.61}, "dipole_moment_D": 1.37, "highest_filled_level_eV": -6.62, "orbital_gap_eV": 6.19, "zero_point_energy_kJ_per_mol": 382.7, "entropy_at_298_K_J_per_mol_K": 455, "strongest_harmonic_infrared_bands_[cm⁻¹,km/mol]": [[451, 169], [459, 142], [653, 270], [1380, 214], [1549, 133]], "atoms_Å": "Ta 0.000 0.000 0.000; C -3.538 -0.271 -1.824; C -3.134 0.280 -0.466; N -1.739 0.165 -0.230; H -4.615 -0.177 -1.979; H -3.027 0.272 -2.622; H -3.267 -1.325 -1.904; H -3.436 1.333 -0.396; H -3.687 -0.250 0.321; N 0.301 -1.104 1.629; H 1.142 -1.071 2.187; H -0.399 -1.642 2.116; N 0.763 1.826 0.222; H 0.237 2.670 0.387; H 1.723 2.065 0.022; N 0.758 -0.893 -1.610; H 1.616 -1.425 -1.610; H 0.284 -1.026 -2.489"}}, {"species": "Ta(NEt)(NH2)2", "name": "diamido(ethylimido)tantalum", "formula": "C2H9N3Ta", "spin": "doublet", "⟨S²⟩_in_ωB97M-V": 0.755, "starts_relaxed": {"by the learned potential": 32, "by DFT, until clearly higher": 2}, "in_PBE0-D3(BJ)": {"bonds_to_the_centre": [{"ligand": "NEt", "count": 1, "distances_Å": {"Ta–N": 1.761}, "bond_order": 2.08, "relaxed_force_constant_N_per_m": 759, "ligand's_intrinsic_charge_e": -0.42}, {"ligand": "NH2", "count": 2, "distances_Å": {"Ta–N": 1.989}, "bond_order": 1.02, "relaxed_force_constant_N_per_m": 340, "ligand's_intrinsic_charge_e": -0.36}], "angles_degrees": {"N–Ta–N": [114, 132]}, "centre's_charge_e": {"intrinsic": 1.13, "Bader": 2.07}, "centre's_intrinsic_spin_population": 1.12, "dipole_moment_D": 1.9, "highest_filled_level_eV": -5.1, "orbital_gap_eV": 3.59, "zero_point_energy_kJ_per_mol": 315.7, "entropy_at_298_K_J_per_mol_K": 420, "strongest_harmonic_infrared_bands_[cm⁻¹,km/mol]": [[526, 191], [656, 223], [1374, 250], [1547, 104], [3568, 79]], "atoms_Å": "Ta 0.000 0.000 0.000; C 2.814 -0.956 -2.672; C 2.225 0.378 -2.241; N 1.228 0.243 -1.238; H 2.033 -1.604 -3.074; H 3.271 -1.463 -1.820; H 3.576 -0.816 -3.441; H 1.797 0.888 -3.113; H 3.028 1.029 -1.871; N -0.322 -1.906 0.470; H 0.149 -2.701 0.064; H -0.983 -2.243 1.158; N -0.799 1.691 0.675; H -0.559 2.623 0.369; H -1.515 1.761 1.385"}}, {"species": "NH2", "name": "aminyl radical", "formula": "H2N", "smiles": "[NH2]", "spin": "doublet", "⟨S²⟩_in_ωB97M-V": 0.753}], "run_times": ["search over shapes, conformers and spins, with the learned potential OrbMol-v2, 3 runs (3 to 18 atoms): 13 to 146 s each on 4 vCPUs (AMD EPYC).", "PBE0-D3(BJ) relaxations and vibrations, in the DFT code, 2 runs (15 to 18 atoms): 498 to 621 s each on 8 vCPUs (AMD EPYC).", "single points in four functionals, with PBE0's charges and bond orders, in the DFT code, 2 runs (15 to 18 atoms): 161 to 577 s each on 8 vCPUs (AMD EPYC, Intel Xeon).", "PBE0-D3(BJ) relaxations and vibrations, in the DFT code (3 atoms): 11 s on 4 vCPUs (AMD EPYC).", "single points in four functionals, with PBE0's charges and bond orders, in the DFT code (3 atoms): 13 s on 4 vCPUs (AMD EPYC).", "PBE0 single points without and with spin–orbit coupling, in the DFT code (18 atoms): 19 s on 8 vCPUs (AMD EPYC).", "CCSD(T) in a triple-zeta basis, and MP2 in a quadruple-zeta one, in the DFT code, 2 runs (15 to 18 atoms): 325 to 853 s each on 32 vCPUs (AMD EPYC).", "PBE0 single points without and with spin–orbit coupling, in the DFT code, 2 runs (3 to 15 atoms): 6 to 86 s each on 4 vCPUs (AMD EPYC).", "CCSD(T) in a triple-zeta basis, and MP2 in a quadruple-zeta one, in the DFT code, in which at least one calculation stopped for want of memory (15 atoms): 187 s on 16 vCPUs (AMD EPYC).", "CCSD(T) in a triple-zeta basis, and MP2 in a quadruple-zeta one, in the DFT code (3 atoms): 6 s on 4 vCPUs (AMD EPYC).", "PBE0-D3(BJ) single points of the two unrelaxed fragments, in the DFT code (15 atoms): 27 s on 4 vCPUs (AMD EPYC)."]}